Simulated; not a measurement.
{"material": "amorphous AlSmO₃ on InGaAs₂", "family": "amorphous insulators on silicon, germanium and other cubic channels", "design": {"channel": "InGaAs2", "host": "Sm", "guest": "Al", "share": 0.5, "nitrogen": 0}, "what": "one periodic stack of amorphous AlSmO₃ and InGaAs₂(001), with two interfaces", "formula": "Al30Ga24In24Sm30As40O102", "method": "A stack is periodic, with two abrupt interfaces on InGaAs₂(001), and has no native oxide, interlayer, hydrogen or fixed charge. Both of the channel's faces end in Ga and In. The insulator has just enough extra anions to take the electrons of the faces' cut bonds. The channel is an unstrained, ordered cell of eight atoms, and not a random alloy. The insulator was melted and quenched between the faces by the learned potential PET-MAD, with every mass set to 25 u, under restraints that keep the channel whole, its back bonds free of anions, the anions apart and the film unpolarised. Then r²SCAN relaxed it for up to about eight steps at one k-point, with the channel's inner planes held, and lined up the two sides by the potentials at their atoms. The insulator's edges are medians over 6 cells of the glass alone, which PET-MAD quenched and r²SCAN relaxed. They are from PBE0 with 1/ε∞ of exact exchange, in one snapshot of PET-MAD's zero-point and 300 K vibrations. The channel's edges are HSE06's at r²SCAN's lattice, with the valence edge raised as spin–orbit coupling raises r²SCAN's. The code is our DFT code, but for the channel's lattice and spin–orbit shift and the glass's ε∞, which are VASP's.", "check_against_measurements": {"summary": "This method failed its check, against internal photoemission from one group on 12 channels and photoemission from seven groups on silicon. Between channels, a change in the insulator's conduction edge over the channel's valence edge was 0.68 eV off (root mean square), where 0.5 was allowed and predicting no change gives 0.70. A change of insulator was 0.69 eV off for electrons, against 0.64, and 0.87 for holes, against 0.92. Without silica, both were about twice as far off as predicting no change. Against internal photoemission, the conduction edges of insulators other than silica lay 0.5 eV too low on silicon, on average, and 0.5 eV too high on germanium. Barriers for holes were 0.7 eV too high on average, and Al₂O₃'s and HfO₂'s on silicon 0.9 to 2.3 eV too high. Nine of the alloy channels weren't compared, SiGe among them. The channel's gap, which the barrier for electrons subtracts, is unchecked, as are the density, the permittivity and the bonds.", "properties": {}}, "known_limit": "Where our DFT code holds a lanthanide's 4f shell in the core, it uses pslibrary's PAW files with an added f projector. That projector was set by agreement with VASP, so a repeat in VASP isn't wholly independent.", "caveats": ["The potential feels no long-range field, and it sets where the ions near the interface end up, and so the interface's dipole. Melting eight pairs again in r²SCAN moved their mean barriers by up to 0.7 eV, and the standard errors leave that out.", "A stack has a gap if r²SCAN gives it over 0.3 eV at its one k-point. The others are averaged in, and the mean is unsound if they are the majority.", "The learned potential treated Sm as Y. DFT has Sm with its 4f shell in the core, so the edges leave out any 4f levels.", "By our own rule, a cell is partly crystallised if its cations' strongest Bragg peak is over half a perfect crystal's. Glassy ones have 0.15 to 0.4 of it, and some lie between.", "The hybrid's gaps of these glasses can miss those of real films by about 2 eV either way. Silica's is 9.9 eV against a measured 8.9 (Afanas'ev and Stesmans, 2000)."], "against_photoemission": "This very pair wasn't compared. In the check's Al₂O₃ on InGaAs₂, the insulator's conduction edge over the channel's valence edge is 0.27 eV below one group's measured value, and the barrier for holes is 1.33 eV above what follows from that group's gap of the insulator. This design may miss by another amount.", "this_stack": {"electron_barrier_ev": 2.644, "hole_barrier_ev": 3.063, "r2scan_gap_at_one_k_point_ev": 1.402}, "mean_of_all_stacks": {"electron_barrier_ev": 2.776, "hole_barrier_ev": 2.931, "percent_with_a_gap": 100.0}, "partly_crystallised": false, "strongest_bragg_peak_of_the_cations": 0.143, "mean_atom_of_the_channel_faces": {"bonds_to_insulator_anions": 2.188, "bonds_to_insulator_cations": 0.188, "bonds_along_the_face": 0.0, "share_with_under_four_bonds": 0.062}, "largest_force_left_ev_angstrom": 0.113, "quench_ps": 13.8, "structure_from_learned_potential": {"lattice_angstrom": [[11.782, 0.0, 0.0], [0.0, 11.782, 0.0], [0.0, 0.0, 32.567]], "sites_fractional": [["Ga", 0.0047, 0.034, 0.4512], ["In", 0.3131, 0.2976, 0.4593], ["Ga", 0.0249, 0.5077, 0.4484], ["In", 0.2473, 0.7102, 0.4507], ["Ga", 0.4779, 0.0341, 0.4707], ["In", 0.786, 0.3021, 0.4596], ["Ga", 0.5475, 0.4759, 0.468], ["In", 0.8071, 0.8168, 0.4483], ["As", 0.1357, 0.3743, 0.4079], ["As", 0.3967, 0.1374, 0.4111], ["As", 0.116, 0.8742, 0.4138], ["As", 0.4053, 0.6141, 0.4092], ["As", 0.6273, 0.377, 0.4076], ["As", 0.89, 0.1537, 0.4067], ["As", 0.6182, 0.8801, 0.4071], ["As", 0.8966, 0.6371, 0.4096], ["Ga", 0.0115, 0.2605, 0.361], ["In", 0.2517, 0.0018, 0.366], ["Ga", 0.0091, 0.7587, 0.3618], ["In", 0.2586, 0.5092, 0.362], ["Ga", 0.5086, 0.2545, 0.3618], ["In", 0.7557, 0.0103, 0.3635], ["Ga", 0.506, 0.7503, 0.3625], ["In", 0.7552, 0.5097, 0.3626], ["As", 0.1151, 0.125, 0.3165], ["As", 0.385, 0.375, 0.3165], ["As", 0.1151, 0.625, 0.3165], ["As", 0.385, 0.875, 0.3165], ["As", 0.6151, 0.125, 0.3165], ["As", 0.885, 0.375, 0.3165], ["As", 0.6151, 0.625, 0.3165], ["As", 0.885, 0.875, 0.3165], ["Ga", 0.0, 0.0, 0.2713], ["In", 0.25, 0.25, 0.2713], ["Ga", 0.0, 0.5, 0.2713], ["In", 0.25, 0.75, 0.2713], ["Ga", 0.5, 0.0, 0.2713], ["In", 0.75, 0.25, 0.2713], ["Ga", 0.5, 0.5, 0.2713], ["In", 0.75, 0.75, 0.2713], ["As", 0.1151, 0.375, 0.2261], ["As", 0.385, 0.125, 0.2261], ["As", 0.1151, 0.875, 0.2261], ["As", 0.385, 0.625, 0.2261], ["As", 0.6151, 0.375, 0.2261], ["As", 0.885, 0.125, 0.2261], ["As", 0.6151, 0.875, 0.2261], ["As", 0.885, 0.625, 0.2261], ["Ga", 0.0, 0.25, 0.1809], ["In", 0.25, 0.0, 0.1809], ["Ga", 0.0, 0.75, 0.1809], ["In", 0.25, 0.5, 0.1809], ["Ga", 0.5, 0.25, 0.1809], ["In", 0.75, 0.0, 0.1809], ["Ga", 0.5, 0.75, 0.1809], ["In", 0.75, 0.5, 0.1809], ["As", 0.1151, 0.125, 0.1357], ["As", 0.385, 0.375, 0.1357], ["As", 0.1151, 0.625, 0.1357], ["As", 0.385, 0.875, 0.1357], ["As", 0.6151, 0.125, 0.1357], ["As", 0.885, 0.375, 0.1357], ["As", 0.6151, 0.625, 0.1357], ["As", 0.885, 0.875, 0.1357], ["Ga", 0.9985, 0.0016, 0.0904], ["In", 0.2585, 0.2446, 0.0896], ["Ga", 0.0005, 0.5034, 0.0909], ["In", 0.2486, 0.7536, 0.0894], ["Ga", 0.4938, 0.0053, 0.0905], ["In", 0.7511, 0.2479, 0.092], ["Ga", 0.4953, 0.5065, 0.0913], ["In", 0.7526, 0.7442, 0.0898], ["As", 0.1348, 0.3943, 0.0493], ["As", 0.395, 0.1298, 0.0424], ["As", 0.1175, 0.8857, 0.0429], ["As", 0.3828, 0.632, 0.0398], ["As", 0.6117, 0.3777, 0.0503], ["As", 0.8904, 0.1311, 0.0434], ["As", 0.624, 0.8838, 0.0472], ["As", 0.883, 0.6188, 0.0422], ["Ga", 0.0252, 0.2645, 0.0079], ["In", 0.2345, 0.0348, 0.9978], ["Ga", 0.0135, 0.7437, 0.0032], ["In", 0.2337, 0.5257, 0.9917], ["Ga", 0.5515, 0.2519, 0.9932], ["In", 0.738, 0.0231, 0.9998], ["Ga", 0.4748, 0.7967, 0.008], ["In", 0.7859, 0.4375, 0.0055], ["O", 0.0228, 0.1012, 0.6952], ["O", 0.1639, 0.0816, 0.7588], ["O", 0.2055, 0.1434, 0.5603], ["O", 0.5746, 0.4445, 0.6297], ["O", 0.9118, 0.4346, 0.4838], ["O", 0.8269, 0.091, 0.7878], ["Sm", 0.3647, 0.4944, 0.8333], ["O", 0.4621, 0.4816, 0.6995], ["O", 0.3985, 0.3367, 0.8756], ["O", 0.4346, 0.1957, 0.587], ["O", 0.594, 0.0501, 0.7871], ["Al", 0.8583, 0.6146, 0.8739], ["Al", 0.928, 0.7953, 0.6606], ["O", 0.6852, 0.5544, 0.5688], ["O", 0.6702, 0.4036, 0.5006], ["Al", 0.3108, 0.7102, 0.8821], ["Sm", 0.9948, 0.1502, 0.7593], ["Al", 0.7104, 0.4275, 0.5992], ["Al", 0.7303, 0.5096, 0.7236], ["Al", 0.7542, 0.0389, 0.5055], ["Sm", 0.8558, 0.6952, 0.7619], ["O", 0.8241, 0.7206, 0.6304], ["Al", 0.9403, 0.0803, 0.6518], ["Sm", 0.464, 0.184, 0.8405], ["O", 0.9723, 0.8319, 0.57], ["Sm", 0.0864, 0.9788, 0.5828], ["O", 0.1638, 0.8972, 0.5302], ["Al", 0.4379, 0.3994, 0.9233], ["O", 0.6189, 0.9871, 0.4932], ["Al", 0.6438, 0.4124, 0.8079], ["Al", 0.524, 0.0262, 0.7374], ["O", 0.3352, 0.0283, 0.8181], ["Sm", 0.0899, 0.679, 0.8294], ["O", 0.3052, 0.4813, 0.7676], ["O", 0.3015, 0.4457, 0.9413], ["O", 0.7151, 0.6297, 0.8843], ["O", 0.0881, 0.3747, 0.7515], ["Al", 0.4045, 0.1745, 0.6404], ["O", 0.6942, 0.3186, 0.9693], ["O", 0.5829, 0.4452, 0.9145], ["Sm", 0.7723, 0.5717, 0.51], ["O", 0.7885, 0.4942, 0.6429], ["O", 0.3072, 0.2562, 0.7921], ["O", 0.1678, 0.6772, 0.8959], ["O", 0.4338, 0.6171, 0.8899], ["O", 0.2139, 0.3301, 0.5097], ["O", 0.6668, 0.9247, 0.6354], ["Sm", 0.2455, 0.2483, 0.9302], ["Sm", 0.0802, 0.5396, 0.7122], ["O", 0.4333, 0.398, 0.4965], ["O", 0.7188, 0.5103, 0.7764], ["O", 0.9912, 0.263, 0.532], ["O", 0.9412, 0.5848, 0.5428], ["Al", 0.6248, 0.078, 0.9212], ["Sm", 0.8434, 0.1708, 0.8552], ["O", 0.989, 0.0359, 0.8793], ["O", 0.8776, 0.8094, 0.7103], ["O", 0.6753, 0.2765, 0.589], ["O", 0.2546, 0.5849, 0.6878], ["Al", 0.2976, 0.1164, 0.7759], ["O", 0.9961, 0.2571, 0.8234], ["O", 0.7046, 0.6468, 0.7038], ["O", 0.1229, 0.5948, 0.4803], ["O", 0.0312, 0.6834, 0.6633], ["O", 0.8677, 0.9727, 0.4765], ["O", 0.7464, 0.9935, 0.9368], ["O", 0.288, 0.7192, 0.515], ["O", 0.4186, 0.871, 0.9658], ["O", 0.4297, 0.1407, 0.5102], ["Al", 0.9696, 0.4167, 0.537], ["O", 0.7894, 0.0259, 0.5586], ["Sm", 0.6407, 0.114, 0.6426], ["Al", 0.3915, 0.9498, 0.921], ["O", 0.7569, 0.9892, 0.8546], ["Sm", 0.6985, 0.2101, 0.7577], ["Al", 0.5676, 0.644, 0.5756], ["O", 0.833, 0.3446, 0.8988], ["O", 0.1386, 0.1857, 0.9813], ["O", 0.2021, 0.1853, 0.869], ["O", 0.4029, 0.8982, 0.4834], ["O", 0.1083, 0.1083, 0.481], ["O", 0.0409, 0.6542, 0.764], ["Al", 0.3073, 0.8683, 0.5243], ["Sm", 0.1571, 0.3019, 0.6145], ["O", 0.16, 0.6518, 0.5889], ["O", 0.3889, 0.0843, 0.735], ["O", 0.5539, 0.5034, 0.8347], ["O", 0.5201, 0.883, 0.721], ["Al", 0.5541, 0.3806, 0.6777], ["O", 0.1665, 0.9221, 0.6392], ["O", 0.7646, 0.3199, 0.8162], ["O", 0.091, 0.4365, 0.5693], ["Al", 0.1117, 0.2988, 0.8553], ["O", 0.9086, 0.5717, 0.8254], ["Sm", 0.1748, 0.0006, 0.8667], ["Sm", 0.2008, 0.7437, 0.6454], ["Al", 0.1263, 0.21, 0.5183], ["O", 0.2722, 0.0412, 0.9333], ["O", 0.9458, 0.5517, 0.9146], ["O", 0.4311, 0.59, 0.5712], ["Al", 0.5806, 0.5707, 0.8819], ["O", 0.3875, 0.7623, 0.6558], ["Al", 0.0392, 0.6773, 0.9246], ["Sm", 0.4098, 0.5458, 0.6357], ["O", 0.9367, 0.3684, 0.9771], ["O", 0.6526, 0.0673, 0.7099], ["O", 0.5981, 0.1107, 0.9751], ["O", 0.0081, 0.141, 0.608], ["O", 0.9682, 0.7947, 0.9519], ["Al", 0.7271, 0.9776, 0.802], ["O", 0.078, 0.3392, 0.9063], ["O", 0.6815, 0.3743, 0.7068], ["O", 0.1431, 0.8571, 0.8215], ["Sm", 0.4919, 0.8741, 0.6148], ["Sm", 0.27, 0.5012, 0.5462], ["Al", 0.7159, 0.6295, 0.6492], ["Sm", 0.9123, 0.4128, 0.7883], ["Sm", 0.083, 0.7242, 0.533], ["Sm", 0.3006, 0.8403, 0.7909], ["O", 0.3692, 0.9524, 0.5651], ["Al", 0.6918, 0.3325, 0.9159], ["O", 0.8214, 0.1762, 0.6491], ["O", 0.2734, 0.8703, 0.7227], ["O", 0.5843, 0.6751, 0.6295], ["O", 0.8696, 0.275, 0.7391], ["O", 0.5575, 0.2933, 0.7954], ["O", 0.5792, 0.7885, 0.5601], ["O", 0.1041, 0.6364, 0.9747], ["O", 0.739, 0.1887, 0.5075], ["Sm", 0.8748, 0.3462, 0.6779], ["Sm", 0.8765, 0.9056, 0.8983], ["O", 0.7623, 0.7677, 0.5096], ["Sm", 0.559, 0.2719, 0.5345], ["O", 0.3994, 0.6936, 0.746], ["O", 0.5126, 0.2422, 0.669], ["Sm", 0.2111, 0.0348, 0.693], ["O", 0.4958, 0.0378, 0.8983], ["O", 0.916, 0.9362, 0.6409], ["Sm", 0.8504, 0.2045, 0.5712], ["Al", 0.3604, 0.5602, 0.7272], ["O", 0.9492, 0.7385, 0.8758], ["Al", 0.4003, 0.8001, 0.7085], ["O", 0.7462, 0.8509, 0.7747], ["O", 0.8848, 0.5071, 0.7239], ["O", 0.2971, 0.4212, 0.6061], ["O", 0.6552, 0.2024, 0.891], ["Sm", 0.7038, 0.8724, 0.7032], ["Al", 0.214, 0.3684, 0.7798], ["Al", 0.9528, 0.4018, 0.9237], ["O", 0.8578, 0.3982, 0.5761], ["O", 0.2622, 0.1855, 0.6541], ["O", 0.5921, 0.6164, 0.4863], ["O", 0.3273, 0.858, 0.8849], ["Al", 0.3528, 0.1033, 0.5559], ["O", 0.29, 0.6729, 0.8287], ["O", 0.1773, 0.417, 0.8307], ["Sm", 0.791, 0.8498, 0.5787], ["Sm", 0.567, 0.7963, 0.4931], ["Sm", 0.981, 0.5571, 0.609], ["O", 0.4613, 0.0357, 0.6449], ["O", 0.0366, 0.4162, 0.6552], ["O", 0.4388, 0.2812, 0.9563]]}, "structure_after_r2scan": {"lattice_angstrom": [[11.782, 0.0, 0.0], [0.0, 11.782, 0.0], [0.0, 0.0, 32.567]], "sites_fractional": [["Ga", 0.995, 0.0213, 0.4487], ["In", 0.3028, 0.2849, 0.4557], ["Ga", 0.0198, 0.4941, 0.4462], ["In", 0.2393, 0.7015, 0.4468], ["Ga", 0.4665, 0.0298, 0.4677], ["In", 0.7796, 0.2872, 0.4575], ["Ga", 0.5369, 0.463, 0.4617], ["In", 0.7935, 0.8061, 0.4466], ["As", 0.131, 0.3643, 0.4053], ["As", 0.3936, 0.1333, 0.4078], ["As", 0.1108, 0.8671, 0.4118], ["As", 0.4005, 0.6111, 0.406], ["As", 0.6256, 0.3651, 0.404], ["As", 0.8854, 0.1456, 0.4046], ["As", 0.613, 0.8747, 0.4052], ["As", 0.8936, 0.6318, 0.4089], ["Ga", 0.0066, 0.2553, 0.3598], ["In", 0.2483, 0.9979, 0.3657], ["Ga", 0.0048, 0.7539, 0.3609], ["In", 0.2527, 0.5035, 0.3612], ["Ga", 0.5046, 0.2512, 0.3597], ["In", 0.7506, 0.005, 0.3631], ["Ga", 0.5024, 0.748, 0.3612], ["In", 0.7525, 0.5063, 0.3626], ["As", 0.1151, 0.125, 0.3165], ["As", 0.385, 0.375, 0.3165], ["As", 0.1151, 0.625, 0.3165], ["As", 0.385, 0.875, 0.3165], ["As", 0.6151, 0.125, 0.3165], ["As", 0.885, 0.375, 0.3165], ["As", 0.6151, 0.625, 0.3165], ["As", 0.885, 0.875, 0.3165], ["Ga", 0.0, 0.0, 0.2713], ["In", 0.25, 0.25, 0.2713], ["Ga", 0.0, 0.5, 0.2713], ["In", 0.25, 0.75, 0.2713], ["Ga", 0.5, 0.0, 0.2713], ["In", 0.75, 0.25, 0.2713], ["Ga", 0.5, 0.5, 0.2713], ["In", 0.75, 0.75, 0.2713], ["As", 0.1151, 0.375, 0.2261], ["As", 0.385, 0.125, 0.2261], ["As", 0.1151, 0.875, 0.2261], ["As", 0.385, 0.625, 0.2261], ["As", 0.6151, 0.375, 0.2261], ["As", 0.885, 0.125, 0.2261], ["As", 0.6151, 0.875, 0.2261], ["As", 0.885, 0.625, 0.2261], ["Ga", 0.0, 0.25, 0.1809], ["In", 0.25, 0.0, 0.1809], ["Ga", 0.0, 0.75, 0.1809], ["In", 0.25, 0.5, 0.1809], ["Ga", 0.5, 0.25, 0.1809], ["In", 0.75, 0.0, 0.1809], ["Ga", 0.5, 0.75, 0.1809], ["In", 0.75, 0.5, 0.1809], ["As", 0.1151, 0.125, 0.1357], ["As", 0.385, 0.375, 0.1357], ["As", 0.1151, 0.625, 0.1357], ["As", 0.385, 0.875, 0.1357], ["As", 0.6151, 0.125, 0.1357], ["As", 0.885, 0.375, 0.1357], ["As", 0.6151, 0.625, 0.1357], ["As", 0.885, 0.875, 0.1357], ["Ga", 0.9992, 0.9993, 0.091], ["In", 0.2591, 0.2423, 0.09], ["Ga", 0.9997, 0.5012, 0.0912], ["In", 0.2487, 0.7526, 0.0896], ["Ga", 0.493, 0.0045, 0.0904], ["In", 0.7493, 0.2493, 0.0926], ["Ga", 0.4953, 0.5055, 0.0922], ["In", 0.7539, 0.7423, 0.0906], ["As", 0.1291, 0.3852, 0.05], ["As", 0.3887, 0.1241, 0.0412], ["As", 0.1118, 0.8785, 0.0434], ["As", 0.3805, 0.623, 0.0414], ["As", 0.6041, 0.3729, 0.0509], ["As", 0.8856, 0.1257, 0.0452], ["As", 0.6209, 0.8786, 0.0484], ["As", 0.8752, 0.6085, 0.0432], ["Ga", 0.0208, 0.2518, 0.0093], ["In", 0.2279, 0.021, 0.9969], ["Ga", 0.0053, 0.7332, 0.0059], ["In", 0.2265, 0.5178, 0.9945], ["Ga", 0.5399, 0.2487, 0.9935], ["In", 0.728, 0.0245, 0.0025], ["Ga", 0.4762, 0.7828, 0.0099], ["In", 0.7798, 0.424, 0.006], ["O", 0.0108, 0.0891, 0.6953], ["O", 0.1515, 0.0675, 0.7639], ["O", 0.1942, 0.1318, 0.5573], ["O", 0.5666, 0.4342, 0.63], ["O", 0.9072, 0.4175, 0.4803], ["O", 0.7991, 0.0736, 0.7912], ["Sm", 0.373, 0.4456, 0.8227], ["O", 0.4444, 0.4608, 0.6998], ["O", 0.3845, 0.3299, 0.8777], ["O", 0.428, 0.1682, 0.5876], ["O", 0.5692, 0.0407, 0.7921], ["Al", 0.8512, 0.6004, 0.8791], ["Al", 0.911, 0.7809, 0.6636], ["O", 0.6741, 0.5416, 0.567], ["O", 0.658, 0.3901, 0.4956], ["Al", 0.3114, 0.6714, 0.8862], ["Sm", 0.9729, 0.1232, 0.7614], ["Al", 0.7005, 0.4163, 0.5984], ["Al", 0.7176, 0.492, 0.7238], ["Al", 0.7408, 0.0252, 0.5031], ["Sm", 0.8355, 0.6764, 0.7672], ["O", 0.8063, 0.7077, 0.6338], ["Al", 0.929, 0.0636, 0.6524], ["Sm", 0.4597, 0.1584, 0.8474], ["O", 0.9604, 0.8053, 0.572], ["Sm", 0.0717, 0.9639, 0.5818], ["O", 0.144, 0.8891, 0.5238], ["Al", 0.4254, 0.4158, 0.9224], ["O", 0.6026, 0.9785, 0.4918], ["Al", 0.6361, 0.4096, 0.8117], ["Al", 0.5034, 0.0103, 0.7417], ["O", 0.3263, 0.0194, 0.8226], ["Sm", 0.0897, 0.6391, 0.832], ["O", 0.2595, 0.4656, 0.7602], ["O", 0.2823, 0.4397, 0.9425], ["O", 0.7099, 0.6302, 0.8907], ["O", 0.0613, 0.3378, 0.7472], ["Al", 0.3868, 0.1599, 0.6406], ["O", 0.6892, 0.3009, 0.9709], ["O", 0.5829, 0.4297, 0.9136], ["Sm", 0.7613, 0.5574, 0.5055], ["O", 0.7788, 0.4803, 0.6415], ["O", 0.2876, 0.2531, 0.7937], ["O", 0.1668, 0.6577, 0.9007], ["O", 0.431, 0.579, 0.9025], ["O", 0.2033, 0.3159, 0.5056], ["O", 0.6448, 0.9111, 0.6342], ["Sm", 0.2408, 0.2478, 0.9313], ["Sm", 0.0715, 0.5205, 0.7128], ["O", 0.4197, 0.3911, 0.4905], ["O", 0.709, 0.4975, 0.7766], ["O", 0.9851, 0.2508, 0.5318], ["O", 0.9316, 0.5712, 0.5383], ["Al", 0.6106, 0.0637, 0.9251], ["Sm", 0.8268, 0.148, 0.8592], ["O", 0.9706, 0.0126, 0.8793], ["O", 0.8607, 0.7952, 0.7133], ["O", 0.6634, 0.2674, 0.5887], ["O", 0.2431, 0.5694, 0.6841], ["Al", 0.283, 0.1076, 0.7811], ["O", 0.98, 0.2307, 0.8254], ["O", 0.6844, 0.6267, 0.7039], ["O", 0.1251, 0.577, 0.4765], ["O", 0.016, 0.6723, 0.6647], ["O", 0.8551, 0.9628, 0.4731], ["O", 0.7376, 0.9902, 0.9399], ["O", 0.2867, 0.7169, 0.5098], ["O", 0.4209, 0.8479, 0.9659], ["O", 0.4121, 0.1344, 0.5073], ["Al", 0.9598, 0.4052, 0.5345], ["O", 0.7788, 0.0084, 0.5554], ["Sm", 0.623, 0.1007, 0.6431], ["Al", 0.3853, 0.918, 0.9207], ["O", 0.7303, 0.9665, 0.8576], ["Sm", 0.6716, 0.2024, 0.7597], ["Al", 0.5588, 0.6325, 0.5751], ["O", 0.8223, 0.3289, 0.9008], ["O", 0.1295, 0.1692, 0.9812], ["O", 0.1904, 0.173, 0.8697], ["O", 0.3807, 0.9001, 0.4762], ["O", 0.0988, 0.1009, 0.4763], ["O", 0.0217, 0.6267, 0.767], ["Al", 0.2882, 0.867, 0.5175], ["Sm", 0.1417, 0.2883, 0.6108], ["O", 0.1579, 0.6423, 0.587], ["O", 0.3739, 0.0782, 0.7396], ["O", 0.5538, 0.5114, 0.8365], ["O", 0.4963, 0.865, 0.7299], ["Al", 0.5398, 0.3671, 0.6771], ["O", 0.1664, 0.9177, 0.6372], ["O", 0.7445, 0.3065, 0.8191], ["O", 0.0814, 0.4313, 0.5651], ["Al", 0.0944, 0.2811, 0.8559], ["O", 0.8872, 0.5554, 0.8299], ["Sm", 0.16, 0.9815, 0.8687], ["Sm", 0.1874, 0.7346, 0.6458], ["Al", 0.1168, 0.1974, 0.5152], ["O", 0.2611, 0.0036, 0.9323], ["O", 0.9379, 0.5362, 0.9188], ["O", 0.424, 0.5806, 0.5673], ["Al", 0.5797, 0.5606, 0.8863], ["O", 0.3802, 0.7453, 0.6592], ["Al", 0.0352, 0.6626, 0.9277], ["Sm", 0.3932, 0.5315, 0.6332], ["O", 0.9303, 0.3541, 0.9788], ["O", 0.6282, 0.0492, 0.7126], ["O", 0.5821, 0.1025, 0.9774], ["O", 0.9958, 0.1278, 0.6089], ["O", 0.9603, 0.7798, 0.9542], ["Al", 0.7014, 0.9618, 0.8051], ["O", 0.0652, 0.3266, 0.9062], ["O", 0.6656, 0.3593, 0.7065], ["O", 0.1452, 0.8248, 0.8242], ["Sm", 0.4671, 0.8609, 0.6137], ["Sm", 0.2629, 0.4891, 0.5395], ["Al", 0.6999, 0.6109, 0.6497], ["Sm", 0.9036, 0.3951, 0.7911], ["Sm", 0.0738, 0.7085, 0.5299], ["Sm", 0.3114, 0.8135, 0.7985], ["O", 0.3525, 0.9411, 0.5596], ["Al", 0.6812, 0.3162, 0.9179], ["O", 0.8076, 0.1544, 0.6493], ["O", 0.2586, 0.8498, 0.7255], ["O", 0.5733, 0.6634, 0.6283], ["O", 0.8462, 0.2557, 0.742], ["O", 0.5289, 0.3073, 0.7999], ["O", 0.5695, 0.7748, 0.5584], ["O", 0.0968, 0.627, 0.9784], ["O", 0.7281, 0.1753, 0.505], ["Sm", 0.8693, 0.3252, 0.6795], ["Sm", 0.8565, 0.8795, 0.9013], ["O", 0.7463, 0.7577, 0.5062], ["Sm", 0.5473, 0.2632, 0.5324], ["O", 0.3847, 0.6663, 0.747], ["O", 0.4942, 0.2308, 0.6682], ["Sm", 0.2071, 0.0241, 0.6954], ["O", 0.4852, 0.0177, 0.9012], ["O", 0.9078, 0.9195, 0.6419], ["Sm", 0.8382, 0.1897, 0.5707], ["Al", 0.3403, 0.5399, 0.7247], ["O", 0.9504, 0.7172, 0.8788], ["Al", 0.3834, 0.7798, 0.7119], ["O", 0.7197, 0.8373, 0.7768], ["O", 0.8698, 0.4888, 0.7233], ["O", 0.2938, 0.4002, 0.5994], ["O", 0.6368, 0.1865, 0.8933], ["Sm", 0.6794, 0.8478, 0.704], ["Al", 0.1815, 0.3486, 0.7775], ["Al", 0.942, 0.3863, 0.9257], ["O", 0.8451, 0.3889, 0.5726], ["O", 0.2475, 0.1806, 0.6544], ["O", 0.5834, 0.6035, 0.478], ["O", 0.3436, 0.819, 0.8826], ["Al", 0.3404, 0.0919, 0.5535], ["O", 0.296, 0.6301, 0.8333], ["O", 0.1345, 0.4032, 0.8263], ["Sm", 0.7712, 0.8305, 0.5778], ["Sm", 0.5401, 0.7816, 0.4908], ["Sm", 0.9636, 0.5495, 0.6078], ["O", 0.4298, 0.0183, 0.6501], ["O", 0.0261, 0.4057, 0.6526], ["O", 0.4349, 0.2922, 0.956]]}, "definitions": "The barrier for holes is the channel's valence edge less the insulator's, and that for electrons is the insulator's conduction edge less the channel's. By our own rule, the glass's valence edge passes over one filled level for every 20 anions, which in oxides usually puts it 0.2 to 0.7 eV under the highest, and with nitrogen can put it further. Its conduction edge passes over up to as many empty levels that are spread over fewer than ten atoms.", "run_times": ["r²SCAN and HSE06 on the channel's crystal in our DFT code (8 atoms): 279 s on 16 vCPUs (AMD EPYC).", "melt, quench and vibrations of the glass with PET-MAD, 6 runs (105 atoms): 2,243 to 2,611 s each on 4 vCPUs (AMD EPYC).", "r²SCAN relaxation of the glass in our DFT code, 6 runs (105 atoms): 200 to 678 s each on 16 vCPUs (AMD EPYC, Intel Xeon).", "levels of the glass in our DFT code, once with HSE06 and twice with dielectric-dependent PBE0, 6 runs (105 atoms): 163 to 250 s each on 16 vCPUs (AMD EPYC).", "melt and quench of the insulator on the channel with PET-MAD, 10 runs (250 atoms): 831 to 1,536 s each on 16 vCPUs (AMD EPYC, Intel Xeon).", "r²SCAN relaxation of the stack in our DFT code, 10 runs (250 atoms): 314 to 713 s each on 16 vCPUs (AMD EPYC, Intel Xeon)."]}